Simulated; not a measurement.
{"formula": "TaW", "space_group": "Cm", "property": "electron–phonon coupling and superconductivity", "method": {"name": "Harmonic phonons and their coupling to the electrons by linear response in r²SCAN, without spin–orbit coupling, and then the isotropic Eliashberg equations, with an assumed μ* of 0.13, the conventional value (arXiv:cond-mat/9604124), which we take at the phonons' root mean square energy", "program": "dft", "known_error": "In our tests on 39 superconductors it gave 0.3 to 5.5 times the measured transition temperature, and typically 1.3 times, on 20 its λ was typically 1.5 times the value inferred from experiment, and a few metals that hardly superconduct, or don't, got transitions of up to 12 K."}, "notes": ["The mesh of phonons stands for a supercell 12 Å wide. The electrons' smearing of 0.4 eV, with which the phonons were calculated, can hide a weak charge-density wave. For the sums over the Fermi surface, the phonons and their coupling were interpolated onto a much denser mesh.", "The anisotropic transition temperature is from equations that let the gap vary over the Fermi surface, and follow the density of states away from the Fermi level.", "Spin–orbit coupling is left out, which may matter with Ta and W.", "A transition temperature of zero means that none was found down to 0.1 K."], "values": {"electron_phonon_coupling_lambda": 0.35, "lambda_by_the_element_that_moves": {"Ta": 0.18, "W": 0.17}, "three_lowest_branches_share_of_lambda_percent": 26, "most_strongly_coupled_share_of_the_zone_that_gives_half_of_lambda_percent": 41, "superconducting_temperature_K": 0.0, "superconducting_temperature_at_other_mu_star_K": {"0.10": 0.28, "0.16": 0}, "superconducting_temperature_anisotropic_K": 0.1, "sommerfeld_coefficient_with_phonon_enhancement_mJ_per_K2_per_mol_of_formula_units": 4.2, "states_of_both_spins_at_fermi_level_per_eV_per_atom": 0.66, "plasma_energy_eV": 6.6, "root_mean_square_fermi_speed_1e6_m_per_s": 0.65, "coupling_weighted_logarithmic_mean_phonon_energy_meV": 16, "coupling_weighted_root_mean_square_phonon_energy_meV": 18, "lambda_times_mean_square_phonon_energy_meV2": 110, "phonon_energy_below_which_half_of_lambda_lies_meV": 18, "highest_phonon_energy_meV": 25}, "structure": {"cell": {"a": 10.266, "b": 3.217, "c": 6.451, "beta": 108.47}, "sites": [["Ta", "2a", 0, 0, 0], ["Ta", "2a", 0.0006, 0, 0.4938], ["Ta", "2a", 0.3249, 0, 0.659], ["W", "2a", 0.3265, 0, 0.1595], ["W", "2a", 0.6661, 0, 0.8334], ["W", "2a", 0.6676, 0, 0.3266]], "relaxed_in": "r²SCAN", "starting_structure": "a calculated one from the Alexandria database"}, "ground_state": {"method": "r²SCAN", "program": "dft", "energy_above_hull_meV_per_atom": 13, "magnetic_order": "none"}, "notes_on_the_results": {"notes": ["With an eighth of the points on the mesh for the Fermi surface, λ comes out within 1%. The density of states on the mesh for the Fermi surface is 3% below the converged one, so λ is probably about as much too low. The figure that is given for the states at the Fermi level is the converged one, and not the mesh's. The phonons' own mesh wasn't refined. At q = (0, 0, 0.5), q = (0.5, 0.5, 0) and q = (1, 0, −0.5) in the reciprocal axes of the cell that is given, where a distortion would double the primitive cell, the phonons are merely interpolated, so an instability there could be missed.", "The remaining notes are on the crystal's structure and ground state.", "The crystal lies 13 meV per atom above another structure of this formula, one from OQMD in space group Imma."]}, "run_times": {"this_property": ["r²SCAN single point, 2 runs (6 atoms): 11 s (108 k-points) and 62 s (972 k-points) on 4 vCPUs (Intel Xeon).", "r²SCAN relaxation, 2 runs (6 atoms, 5 steps): 20 s (432 k-points) and 21 s (972 k-points) on 16 vCPUs (Intel Xeon).", "r²SCAN DFPT electron–phonon coupling with its ground state, Boltzmann resistivity and Eliashberg equations (6 atoms, 432 k-points, 16-point q-mesh, 8,192-point fine k- and q-mesh): 39 min on 60 vCPUs (Intel Xeon).", "Together these used 39 vCPU-hours."]}}